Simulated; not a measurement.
{"property": "capture of carriers at a defect's level", "host": "β-Ga₂O₃", "formula": "Ga2O3", "space_group": "C2/m", "defect": "Mg on a site of Ga next to Mg on a site of Ga", "symbol": "Mg_Ga–Mg_Ga", "level": "(0/-1)", "lies_on": "site 2 of Ga's 2 kinds (6 O at a mean 2.00 Å in the crystal) and site 2 of Ga's 2 kinds (6 O at a mean 2.00 Å in the crystal)", "method": "Every value is calculated by DFT, and not measured, in our plane-wave PAW DFT code. Each is under its method's name: the screened hybrid HSE06; DD-r²SCAN, which is r²SCAN with a share of 1/ε∞ = 0.265 of unscreened exact exchange; the middle-range hybrid HISS; or plain r²SCAN, whose gap is too narrow. The cell has 170 sites, on r²SCAN's lattice, with one mean-value k-point and smooth cutoffs centred on 510 eV (HSE06 and HISS) and 540 eV (DD-r²SCAN and r²SCAN). Each charge's start came from a search of many sites, shapes and spins in r²SCAN and HSE06, on an earlier build. HSE06 relaxed those starts. To find two states that a downhill path joins, one charge's structure is then given the other charge and relaxed. Each method relaxed both states at those spins, and followed each along the line through the minima, with closed shells kept unpolarised. Lower electronic states were searched for at both minima's structures, and not at the other points. The points take a looser SCF tolerance than the default, which moved a test's energy by under 0.2 meV. Where the carrier leaves its orbital on the defect, the difference of the two curves is extended as a straight line. Levels have Kumagai and Oba's correction (Phys. Rev. B 89, 195205), and count from that method's own band edges. The ions beyond the cell are added, as a second vibration that a point charge displaces, to the relaxation energies, Huang–Rhys factors, light, barriers and cross-sections. Cross-sections follow Alkauskas, Yan and Van de Walle (Phys. Rev. B 90, 075202), on each method's anharmonic curves. All take HSE06's electron–phonon coupling with the bands within 26 meV of the edge, uncorrected for the cell's charge, and a point charge's Sommerfeld factor at HSE06's harmonic mean mass. That analysis is by our own code. There is no spin–orbit coupling, dispersion term, vibrational entropy or narrowing of the gap by vibrations.", "lab_check": {"result": "This kind missed most of the marks that were set before it was compared with measurements. Only its levels passed. The figures are HSE06's, mostly for Si, Ge and GaN, and no gate oxide or silicon nitride was checked.", "levels": "Passed in HSE06 and DD-r²SCAN, and missed in the other two. 55 of 57 were found, and missed by 0.13 eV on average (10% of the gap), and by up to 0.67. DD-r²SCAN's missed by 0.13, HISS's by 0.18 and r²SCAN's by 0.28. Differences within a host missed by 0.14 eV, which is 90% of their mean size, though those over 0.2 eV had the right sign in 93% of pairs. The only three in oxides (Ga₂O₃ and ZnO) were all about 0.4 eV too shallow (34 to 71% of their depth). HSE06's gaps of GaN and AlN are 8% too narrow, and the other hybrids' 5 to 16% too wide. Oxides' gaps may be further off.", "relaxation_energies": "Missed. 20 were too large by 0.17 eV on average (53% of the measured mean), as an offset and not a factor, and the other hybrids' were larger still. In GaN about 0.07 eV of that comes from how the measured ones are defined. Changes within a host were good to 28%, and those over 0.1 eV had the right sign in 96% of pairs. Ten phonon energies were 37% too low, largely as they leave out the ions beyond the cell.", "light": "Missed. All 16 energies were too low, by 0.45 eV on average (17%; DD-r²SCAN's missed by 12% and HISS's by 11%) and by up to 1.3 in ZnO, though changes over 0.2 eV within a host all had the right sign. Ten widths in GaN were within 11% on average, but their order was unreliable.", "cross_sections": "Missed badly. 30 of 44 got a value. The 16 that release under three times their relaxation energy were off by a median factor of 10, and by up to 10⁵. The other 14 were off by a median factor of about 6,000, and by up to 10¹⁰ or more, nearly all too low, as were all 7 at attractive centres.", "barriers": "Missed. The cross-sections' own had a value for only 11, which missed by 0.02 eV on average, or as much as their size. Of the 16 classical barriers on the curves, 8 were under 0.1 eV, and the rest were 0.12 to 2.3 eV. So a high barrier or a small cross-section here doesn't show that the real capture is slow."}, "known_error": "A random sample, of 69 levels of 25 defects, was repeated in HSE06 in a cell about twice as large, at one k-point. In gaps over 2 eV the levels moved by 0.3% of the gap on average, the relaxation energies by 1.5% of their mean and the barriers by 5% of theirs. In narrower gaps those were 1.3%, 7% and 27%, the last mostly in a few cases. Cross-sections typically moved under twofold, but at worst by over 10⁵ (in Ge). By the later, fuller set of those repeats, about one in nine distances between the minima, and one in seven Huang–Rhys factors, moved by 10% or more. Searching 26 crossings in all coordinates changed their barriers by about 20% of their mean, and lowered 5 by over 0.1 eV. In a small cell, VASP's HSE06 repeated 172 sums of the two relaxation energies to 0.3% of their mean in the wider gaps, and to 0.5% in the narrower. In one more it ended in another electronic state, and was 55% higher. A barrier that rests on an extended curve is rough. Searching 61 defects again, with three times the random moves, found a lower state at 7 of their 183 stable charges (4%).", "definitions": "Q is the mass-weighted distance along the straight line from the higher charge's minimum (x = 0) to the lower's (x = 1). A charge's relaxation energy is its energy at the other's structure above its own minimum. Its phonon energy is from the cell's curvature along Q about that minimum, and its Huang–Rhys factor counts the phonons in its relaxation. A barrier on the curves is the least classical energy at which the two states meet, with the carrier at its band's edge. Tunnelling or a crossing off the line can make a real activation energy far lower, and a repulsive centre's field adds to it. Marcus's is (released − λ)²/4λ, for the mean relaxation energy λ, where the two are within twofold. A capture is inverted if it releases more than the final charge's relaxation energy. Light's energies are vertical ones, between the level and that band's edge. They're given where they lie in the gap and both charges keep the carrier on the defect, and don't show that it glows. A width is at half height, for a Gaussian. It takes one vibration along the line for all those in the cell, and so is narrower than they would give wherever soft and stiff ones both take part. A cross-section is for direct capture by many phonons alone, into one final structure, and is the coefficient over √(3kT/m), with the density-of-states mass. It leaves out capture through excited or hydrogen-like states, other vibrations, Auger capture and light, so a real one can be far larger. The carrier is taken to be in its band, though many oxides trap holes by themselves. A host's atom between the sites, with an empty site beside it, has sometimes just swung aside by about 1 Å, with its bonds whole. A small v is a vacancy.", "notes_with_values_in_HSE06_unless_they_name_another_method": ["In this host HSE06 traps a hole with no defect, about 0.24 eV from its band's edge. So a defect binds one only by as much as its level is deeper than that.", "Some of these results are doubtful; see the notes after them."], "band_gap_eV": {"HSE06": 4.21, "DD-r²SCAN": 5.54, "HISS": 5.39, "r²SCAN": 3.02}, "level_above_valence_band_eV": {"HSE06": 0.78, "DD-r²SCAN": 1.5, "HISS": 1.29, "r²SCAN": 0.18}, "distance_between_the_minima_u½Å": {"HSE06": 2.22, "DD-r²SCAN": 2.37, "HISS": 2.45, "r²SCAN": 0.61}, "longest_move_of_an_atom_Å": {"HSE06": 0.26, "DD-r²SCAN": 0.2, "HISS": 0.19, "r²SCAN": 0.03}, "part_of_each_relaxation_energy_from_ions_beyond_the_cell_eV": 0.3, "states": [{"charge": 0, "net_spin_μB": 2, "structure_in_HSE06": "One Mg lies on a 6-fold site of Ga, with 6 O at 2.01 to 2.14 Å. One Mg lies on a 6-fold site of Ga, with 6 O at 1.98 to 2.16 Å. Those two atoms are 3.02 Å apart.", "relaxation_is_a_rough_one_from_an_extended_curve_in": "r²SCAN", "relaxation_energy_eV": {"HSE06": 0.74, "DD-r²SCAN": 1.05, "HISS": 1.19, "r²SCAN": 0.33}, "phonon_energy_meV": {"HSE06": 36, "DD-r²SCAN": 36, "HISS": 36, "r²SCAN": 26}, "Huang_Rhys_factor": {"HSE06": 16.0, "DD-r²SCAN": 25.0, "HISS": 28.0, "r²SCAN": 5.0}}, {"charge": -1, "net_spin_μB": 1, "structure_in_HSE06": "One Mg lies on a 6-fold site of Ga, with 6 O at 2.00 to 2.17 Å. One Mg lies on a 6-fold site of Ga, with 6 O at 1.99 to 2.16 Å. Those two atoms are 3.07 Å apart.", "relaxation_energy_eV": {"HSE06": 1.27, "DD-r²SCAN": 1.39, "HISS": 1.45, "r²SCAN": 0.34}, "phonon_energy_meV": {"HSE06": 41, "DD-r²SCAN": 42, "HISS": 42, "r²SCAN": 32}, "Huang_Rhys_factor": {"HSE06": 28.0, "DD-r²SCAN": 30.0, "HISS": 31.0, "r²SCAN": 5.1}}], "electron_capture": {"reaction": "Mg_Ga–Mg_Ga(0) + e⁻ → Mg_Ga–Mg_Ga(-1)", "centre": "neutral", "energy_released_eV": {"HSE06": 3.42, "DD-r²SCAN": 4.04, "HISS": 4.1, "r²SCAN": 2.85}, "barrier_rests_on_an_extended_curve_in": "HSE06, DD-r²SCAN, HISS and r²SCAN", "barrier_on_the_curves_eV": {"r²SCAN": "over 2.5"}, "Marcus's_barrier_eV": {"HSE06": 1.46, "DD-r²SCAN": 1.63, "HISS": 1.46, "r²SCAN": "over 2.5"}, "emitted_light_eV": {"HSE06": 2.15, "DD-r²SCAN": 2.65, "HISS": 2.65, "r²SCAN": 2.5}, "its_width_at_0_K_eV": {"DD-r²SCAN": 0.62, "HISS": 0.63, "r²SCAN": 0.38}, "absorbed_light_that_frees_the_carrier_eV": {"HSE06": 4.16, "DD-r²SCAN": 5.1, "HISS": 5.29}, "doubts_on_the_cross_section": "The coupling was taken at a minimum beyond the stretch over which the curves follow one orbital, so it may be another orbital's.", "direct_multiphonon_cross_section_at_300_K_cm²": {"HSE06": "under 1e-24", "DD-r²SCAN": "under 1e-24", "HISS": "under 1e-24", "r²SCAN": "under 1e-24"}, "in_HSE06": {"coupling_eV_per_u½Å": 0.0028, "coupling_taken_at": "Mg_Ga–Mg_Ga(-1)", "Sommerfeld_factor_at_300_K": 1.0}}, "hole_capture": {"reaction": "Mg_Ga–Mg_Ga(-1) + h⁺ → Mg_Ga–Mg_Ga(0)", "centre": "attractive", "energy_released_eV": {"HSE06": 0.78, "DD-r²SCAN": 1.5, "HISS": 1.29, "r²SCAN": 0.18}, "barrier_rests_on_an_extended_curve_in": "HSE06, DD-r²SCAN, HISS and r²SCAN", "barrier_on_the_curves_eV": {"HSE06": 0.0, "DD-r²SCAN": 0.03, "HISS": 0.0, "r²SCAN": 0.02}, "Marcus's_barrier_eV": {"HSE06": 0.01, "DD-r²SCAN": 0.02, "HISS": 0.0, "r²SCAN": 0.02}, "emitted_light_eV": {"DD-r²SCAN": 0.44, "HISS": 0.1}, "absorbed_light_that_frees_the_carrier_eV": {"HSE06": 2.05, "DD-r²SCAN": 2.89, "HISS": 2.74, "r²SCAN": 0.52}, "doubts_on_the_cross_section": "The coupling was taken at a minimum beyond the stretch over which the curves follow one orbital, so it may be another orbital's. A value over 1.1e-14 cm² passes what s-wave scattering allows at 300 K, so it only shows that the capture is very fast.", "direct_multiphonon_cross_section_at_300_K_cm²": {"HSE06": 2.5e-12, "DD-r²SCAN": 1.1e-12, "HISS": 2.5e-12, "r²SCAN": 1.8e-13}, "its_range_among_the_hybrids_in_decades": 0.4, "in_HSE06": {"coupling_eV_per_u½Å": 0.059, "coupling_taken_at": "Mg_Ga–Mg_Ga(0)", "Sommerfeld_factor_at_300_K": 28.0, "coefficient_at_300_K_cm³_per_s": 1.5e-05, "cross_section_cm²": {"150 K": 5.5e-12, "450 K": 1.5e-12}, "its_activation_energy_near_300_K_eV": -0.03}}, "agreement_between_methods": {"the_level_lies": {"in the gap's lower half": "HSE06, DD-r²SCAN, HISS and r²SCAN"}, "the_lower_barrier_on_the_curves_is": {"the hole's": "HSE06, DD-r²SCAN, HISS and r²SCAN"}, "the_electron's_capture_is": {"inverted": "HSE06, DD-r²SCAN, HISS and r²SCAN"}, "the_hole's_capture_is": {"inverted": "HSE06, DD-r²SCAN and HISS", "not inverted": "r²SCAN"}, "range_of_λ_among_the_hybrids_as_percent_of_its_mean": 27}, "atoms_in_HSE06": {"orbital_that_takes_the_carrier": "By Löwdin's projections at x = 0.5 and one k-point, which can make like atoms differ, it has 51% on O8 (mostly p) and 22% on O11 (mostly p), and 4% on the half of the atoms that is furthest from the defect.", "bonds_and_near_distances_that_change_most_Å_from_0_to_-1": ["O8–O11 2.39 → 2.83", "O8–Mg1 2.115 → 2.004", "Ga3–O8 1.903 → 1.803", "Ga4–O8 1.896 → 1.799", "O11–Ga5 2.010 → 1.932", "Ga1–O11 1.907 → 1.849", "Ga2–O11 1.891 → 1.837"], "columns": "atom | place at x = 0, in Å from the defect's middle | move to x = 1, in Å | moments at x = 0 and 1, in μB | Bader charges likewise", "nearest_atoms": ["Mg1 | -0.83 -0.79 -0.98 | -0.08 0.00 -0.03 | 0.00 0.00 | 1.75 1.75", "Mg2 | 0.83 0.79 0.98 | -0.02 0.00 -0.01 | 0.01 0.01 | 1.75 1.75", "O1 | 2.75 0.70 1.47 | -0.01 0.00 0.00 | 0.03 0.03 | -1.38 -1.38", "O2 | -0.56 0.77 -2.21 | 0.05 0.02 -0.01 | 0.01 0.00 | -1.40 -1.40", "O3 | -0.60 -2.38 -2.20 | 0.06 -0.02 -0.01 | 0.01 0.00 | -1.40 -1.40", "O4 | 0.43 2.31 2.26 | 0.01 0.01 0.00 | 0.00 0.00 | -1.40 -1.40", "O6 | -1.10 0.78 0.37 | -0.02 0.00 0.01 | 0.01 0.01 | -1.44 -1.45", "O7 | 0.97 2.34 -0.38 | 0.00 0.01 0.00 | 0.00 0.00 | -1.40 -1.40", "O8 | -2.94 -0.81 -1.19 | 0.05 0.00 -0.18 | 0.60 0.00 | -0.97 -1.39", "O9 | -1.04 -2.39 0.42 | -0.02 -0.01 0.01 | 0.01 0.01 | -1.38 -1.39", "O10 | 0.51 -0.86 2.34 | -0.01 0.00 0.00 | 0.82 0.82 | -0.81 -0.82", "Ga1 | -2.39 0.76 1.63 | -0.03 -0.03 0.01 | 0.00 0.00 | 1.97 1.97", "O11 | -3.36 -0.81 1.16 | -0.05 0.00 0.25 | 0.29 0.00 | -1.16 -1.34", "Ga2 | -2.40 -2.36 1.65 | -0.03 0.02 0.02 | 0.00 0.00 | 1.97 1.97", "Ga3 | -3.88 0.78 -1.63 | 0.07 -0.07 -0.01 | 0.01 0.00 | 1.98 1.97", "Ga4 | -3.89 -2.38 -1.63 | 0.06 0.07 -0.01 | 0.01 0.00 | 1.98 1.97", "Ga5 | -5.37 -0.80 1.05 | 0.05 0.00 0.01 | 0.00 0.00 | 2.05 2.05"]}, "curves_in_HSE06": {"columns": "x | Q in u½Å | the cell's energy in eV above its own minimum, of Mg_Ga–Mg_Ga(0) | of Mg_Ga–Mg_Ga(-1). Brackets mark a point that the curve leaves out, as one charge's electrons are changing their state there or before it, and a dash one that wasn't obtained.", "points": ["-1.52 | -3.39 | 2.649 | –", "-1.18 | -2.63 | 1.443 | –", "-0.82 | -1.82 | 0.633 | –", "-0.45 | -0.99 | 0.171 | (1.327)", "0.00 | 0.00 | 0.000 | (0.973)", "0.25 | 0.56 | 0.045 | 0.570", "0.75 | 1.67 | 0.323 | 0.061", "1.00 | 2.22 | (0.443) | 0.000", "1.38 | 3.06 | (0.624) | 0.135", "1.80 | 3.99 | (1.071) | 0.593", "2.23 | 4.95 | – | 1.393", "2.69 | 5.98 | – | 2.593"]}, "host_crystal": {"primitive_cell_Å": ["0.0000 3.0398 0.0000", "-1.3888 0.0000 5.6410", "6.1283 -1.5199 0.0022"], "supercell_matrix": [[-2, -2, -1], [-4, 1, 0], [1, -1, -2]], "nearest_image_Å": 12.6, "means_over_directions_in_r²SCAN": {"optical_permittivity": 3.78, "static_permittivity": 11.0, "mean_longitudinal_optical_phonon_meV": 80}, "masses_of_one_band_and_valley_in_HSE06": {"electron": {"density_of_states": 0.27, "harmonic_mean": 0.27}, "hole": {"density_of_states": 3.7, "harmonic_mean": 3.6}}}, "notes_on_the_results": {"notes_with_values_in_HSE06_unless_they_name_another_method": ["This Mg_Ga–Mg_Ga(0) lies 0.10 eV above the lowest that was found at that charge, which lies on site 1 of Ga's 2 kinds (4 O at a mean 1.84 Å in the crystal) and site 2 of Ga's 2 kinds (6 O at a mean 2.00 Å in the crystal). The level between the two charges' lowest states, which needs a change of site, is at 0.88 eV from the valence band's edge.", "In the search for starts this pair at -1 lay above its separated parts at every Fermi level, so there it isn't bound, and would last only while they can't move.", "In HSE06, DD-r²SCAN and HISS the carrier changes its orbital on the defect between the minima. The curves keep to one orbital, so barriers beyond that change are less sure."]}, "run_times": ["HSE06 relaxation and search for lower electronic states in our DFT code, 4 runs (170 atoms): 28 to 64 s each on one H100.", "HSE06 in our DFT code: both charges' relaxations, the points of both curves, and the searches for lower electronic states (170 atoms): 280 s on one H100.", "HSE06 relaxation of the perfect supercell, and band edges in the primitive cell, in our DFT code (170 atoms): 19 s on one H200.", "HSE06 electron–phonon couplings with the band edges in our DFT code (170 atoms): 208 s on one H100.", "DD-r²SCAN in our DFT code: both charges' relaxations, the points of both curves, and the searches for lower electronic states (170 atoms): 321 s on one H100.", "DD-r²SCAN relaxation of the perfect supercell, and band edges in the primitive cell, in our DFT code (170 atoms): 17 s on one H200.", "HISS in our DFT code: both charges' relaxations, the points of both curves, and the searches for lower electronic states (170 atoms): 433 s on one H100.", "HISS relaxation of the perfect supercell, and band edges in the primitive cell, in our DFT code (170 atoms): 51 s on one H200.", "r²SCAN in our DFT code: both charges' relaxations, the points of both curves, and the searches for lower electronic states (170 atoms): 1,164 s on 32 vCPUs (Intel Xeon 6975P-C).", "r²SCAN relaxation of the perfect supercell, and band edges in the primitive cell, in our DFT code (170 atoms): 20 s on 32 vCPUs (AMD EPYC)."]}